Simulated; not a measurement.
{"formula": "Mg6PdIn2", "space_group": "P-62m", "property": "orbital make-up of the electronic states", "method": {"name": "r²SCAN, with Löwdin's projections of the states", "program": "our DFT code", "known_error": "In our tests on 61 crystals, our DFT code and VASP agreed within 0.05 eV on a centre and 1 point on a share nine times in ten, but another choice of orbitals often changes a share by 10 to 60% of itself, and typically moves a centre by 0.1 eV, or by 0.3 for an early metal's d and 0.7 for a metal's p."}, "notes": ["Our DFT code projects the states on free atoms' orbitals, made orthogonal by Löwdin's method, and our own script averages over energy, so counts and shares are approximate.", "A shell's centre is the mean energy of the middle 80% of its filled states, over all its element's atoms, and its marks are the means around their 10% and 90% points. Its count includes its share of the bonds, so a formally empty shell has one too.", "Energies are from the Fermi level, and states are counted down to −12 eV, or −17 for In 5s and In 5p. A shell may have gaps between its marks, so its centre is a mean and needn't be a level. Weight in a distant band can pull a mark far out, and the centre too.", "Densities of states are of both spins, and are converged to about 5%, except beside narrow peaks and in dips. Those at the Fermi level are averaged over about 0.1 eV, so beside a steep edge they take in its tail.", "These states are calculated without spin–orbit coupling, which would split In 5p."], "caution": "Some of these results are doubtful; see the notes after them.", "structure": {"cell": {"a": 8.068, "c": 3.365}, "sites": [["Mg", "3f", 0.3654, 0, 0], ["Mg", "3g", 0.741, 0, 0.5], ["Pd", "1a", 0, 0, 0], ["In", "2d", "1/3", "2/3", 0.5]], "relaxed_in": "r²SCAN", "starting_structure": "a calculated one from the Open Quantum Materials Database"}, "values": {"filled_shells": {"Pd 4d": {"electrons_per_atom": 9.7, "centre_eV": -3.37, "lower_mark_eV": -4.0, "upper_mark_eV": -2.5}, "In 5s": {"electrons_per_atom": 1.6, "centre_eV": -5.59, "lower_mark_eV": -8.0, "upper_mark_eV": -1.8}, "In 5p": {"electrons_per_atom": 3.4, "centre_eV": -2.55, "lower_mark_eV": -5.7, "upper_mark_eV": -0.5}}, "states_at_the_fermi_level_per_eV_per_atom": 0.39, "mean_states_per_eV_per_atom_in_ranges_from_the_fermi_level": {"−1.5 to 0 eV": 0.36, "−0.3 to 0 eV": 0.32, "0 to 0.3 eV": 0.34, "0 to 1.5 eV": 0.33}, "shares_at_the_fermi_level_percent": {"In 5p": 42, "In 5s": 4, "Pd 4d": 3, "the rest": 51}, "states_at_the_fermi_level_per_eV_per_atom_of_its_element": {"Pd 4d": 0.099, "In 5s": 0.068, "In 5p": 0.73}}, "ground_state": {"method": "r²SCAN", "program": "our DFT code", "energy_above_hull_meV_per_atom": 0, "magnetic_order": "none"}, "notes_on_the_results": {"notes": ["Within 1.5 eV of the Fermi level the density of states, per eV and atom and averaged over about 0.1 eV, is highest (0.47) at −0.90 eV. Within 1.5 eV of the Fermi level it is lowest (0.28) at −0.60 eV.", "The rest of the states lies in shells that aren't named, such as most elements' outer s, or in no orbital, as between the atoms. At the Fermi level it is so large that the named shells are a poor description. Most metals' empty p shells aren't projected on, so their neighbours' counts and shares take in part of that weight."]}, "run_times": {"this_property": ["Our DFT code, r²SCAN single point with density of states (9 atoms, 275 k-points, 2,000-point k-mesh for the density of states): 18 s on 16 vCPUs (AMD EPYC)."]}}